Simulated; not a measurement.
{"formula": "CaMgSnAs2", "space_group": "Cmc2_1", "property": "relaxed structure and formation energy", "method": {"name": "r²SCAN+rVV10", "program": "dft"}, "notes": ["The values with spin–orbit coupling rest on a further run, with no atom moved. All the others leave it out.", "The hull is built from a list of measured and predicted phases of these elements, in the same method. Most of those were relaxed by a learned potential and then loosely by DFT, which in a few left the potential's cell as it was.", "A label such as As1 counts that element's sites, in the structure's order.", "Our list of phases has no other structure of this formula, so none was compared."], "caution": "Some of these results are doubtful; see the notes after them.", "values": {"formation_energy_eV_per_atom": -0.794, "energy_above_hull_meV_per_atom": 89, "cohesive_energy_eV_per_atom": 3.52, "band_gap_eV": 1.07, "gap_is_direct": false, "least_direct_gap_eV": 1.18, "density_g_per_cm3": 4.29, "volume_Å3_per_atom": 25.79, "magnetic_order": "none", "formation_energy_with_spin_orbit_eV_per_atom": -0.792, "band_gap_with_spin_orbit_eV": 1.05, "least_direct_gap_with_spin_orbit_eV": 1.16, "dimensions_of_bonding": 3, "is_polar": true, "nearest_neighbours_Å": {"Mg–As": 2.59, "Sn–As": 2.78, "Ca–As": 2.98}, "neighbours": {"Ca": "5 As (2 at 2.98, 2 at 3.02 and 1 at 3.18 Å) and 1 Sn at 3.34 Å", "Mg": "4 As (1 at 2.59, 1 at 2.60 and 2 at 2.61 Å) [MgAs₄ tetrahedron, angles 106 to 113°]", "Sn": "3 As (1 at 2.78 and 2 at 2.79 Å) and 1 Ca at 3.34 Å [SnAs₃, with angles of 97°]", "As1": "2 Mg at 2.61 Å, 1 Sn at 2.78 Å and 3 Ca (2 at 2.98 and 1 at 3.18 Å)", "As2": "2 Mg at 2.59 and 2.60 Å, 2 Sn at 2.79 Å and 2 Ca at 3.02 Å"}, "shortest_distances_of_other_pairs_Å": {"Mg–Sn": 3.4, "Ca–Mg": 3.6}, "lowest_mixture_of_other_formulas": [{"formula": "CaMg2As2", "space_group": "P-3m1", "share_of_atoms": 0.5, "formation_energy_eV_per_atom": -1.136, "structure_is_from": "the Materials Project"}, {"formula": "CaSn2As2", "space_group": "R-3m", "share_of_atoms": 0.5, "formation_energy_eV_per_atom": -0.631, "structure_is_by_analogy": true}], "energy_above_that_mixture_meV_per_atom": 89}, "structure": {"cell": {"a": 4.16, "b": 14.553, "c": 8.519}, "sites": [["Ca", "4a", 0, 0.1733, 0], ["Mg", "4a", 0, 0.4027, 0.18], ["Sn", "4a", 0, 0.09, 0.3652], ["As", "4a", 0, 0.2018, 0.6296], ["As", "4a", 0, 0.4749, 0.4593]], "relaxed_in": "r²SCAN+rVV10", "before_relaxation": {"source": "a calculated one from the Open Quantum Materials Database", "space_group": "Cmc2_1", "cell": {"a": 4.23, "b": 15.159, "c": 8.082}, "sites": [["Ca", "4a", 0, 0.1799, 0], ["Mg", "4a", 0, 0.3991, 0.1842], ["Sn", "4a", 0, 0.0712, 0.3601], ["As", "4a", 0, 0.1976, 0.6217], ["As", "4a", 0, 0.4655, 0.485]]}}, "notes_on_the_results": {"notes": ["DFT reaches this structure both by itself and after a learned potential has taken the relaxation's first steps. No distortion of lower symmetry was looked for, except any that an order of spins or orbitals brings, so the crystal may be unstable against one.", "Through its 5 As, Ca shares edges with 2 Ca, 3 Mg and 1 Sn, and corners with 4 Ca (Ca–As–Ca 117°), 4 Mg and 5 Sn. Through its 4 As, Mg shares edges with 3 Ca and 2 Sn, and corners with 4 Ca, 4 Mg (Mg–As–Mg 106 to 160°) and 2 Sn. Through its 3 As, Sn shares edges with 1 Ca and 2 Mg, and corners with 5 Ca, 2 Mg and 2 Sn (Sn–As–Sn 97°).", "The formation energy is relative to fcc Ca, hcp Mg, grey Sn and grey As.", "No moments survive from a start with parallel spins.", "The band gap is indirect, from a point near k = (0, 0, 0.29) to a point near k = (0, 0.54, 0.27). At their nearest, the two edges' k-points lie 0.24 Å⁻¹ apart. The least direct gap lies at Γ. Here k is in the reciprocal axes of the conventional cell.", "At its size, the gap in r²SCAN+rVV10 is typically 20 to 40% too narrow, by our tests, and can be under half the real one."], "on_the_method": {"known_error": "On compounds with a large volume per atom in our tests, it missed measured formation enthalpies by 0.06 eV per atom and volumes by 1.7% on average. Its competing phases and elements may have used any of our builds. Put on one zero, their energies agreed within 0.13 meV per atom in nine of ten, but about one magnetic run in fifty ended in another state."}}, "run_times": {"relaxation_and_ground_state": ["The learned potential PET-MAD, first guess at the structure, which DFT may not use (10 atoms): 17 s on 4 vCPUs (AMD EPYC).", "r²SCAN+rVV10 single point, 4 runs (10 atoms): from 9 s (24 k-points) to 17 s (162 k-points) on 4 vCPUs (AMD EPYC), summing to 57 s.", "r²SCAN+rVV10 relaxation, 2 runs (10 atoms, 40 k-points): 18 s (6 steps) and 21 s (7 steps) on 4 vCPUs (AMD EPYC).", "r²SCAN+rVV10 single point with band energies (10 atoms, 40 k-points, bands at 73 k-points): 14 s on 16 vCPUs (AMD EPYC).", "r²SCAN+rVV10 single point with band energies, 2 runs (10 atoms, 40 k-points): 12 s (bands at 18 k-points) and 18 s (bands at 39 k-points) on 4 vCPUs (AMD EPYC).", "r²SCAN+rVV10+SOC single point with band energies (10 atoms, 24 k-points, bands at 11 k-points): 12 s on 16 vCPUs (AMD EPYC).", "Together these used 16 vCPU-minutes."]}}